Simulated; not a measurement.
{"formula": "MnFeGe", "space_group": "Pmmn", "property": "surface energy and work function", "of": {"face": "(1 0 0)", "termination": "MnFeGe, with MnFeGe at 1.55 Å beneath it as cut"}, "method": {"name": "r²SCAN on a slab", "program": "dft", "known_error": "In our r²SCAN tests on four faces of Fe and Ni, work functions were 0.25 to 1.0 eV too low, and Fe's mean surface energy matched measurement; other magnets' are untested."}, "notes": ["The slab was started in the crystal's magnetic order, and no other was tried at the face.", "The surface stress is rough: in our test on one face of a metal, it went from 0.8 to 1.9 N/m with the mesh and the thickness.", "The moments are sizes, for each element's outermost atoms, however deep those lie. Each is within a sphere whose radius is about 0.4 of its atom's shortest bond, so a change in that bond at the face changes the value by that alone.", "The slab is bare and stoichiometric. A learned potential (PET-OMat) chose its cut and starting positions, from which r²SCAN relaxed it. A reconstruction may have been missed, and no other thickness was tried.", "The remaining notes are on the crystal's structure and ground state.", "r²SCAN can give a metal moments that are too large, or that the real one lacks, and can choose the wrong order.", "r²SCAN's large moments on Mn made several metals' volumes over 5% too large in our tests."], "caution": "The crystal's structure or ground state is in some doubt; see the notes after the results.", "values": {"surface_energy_J_per_m2": 1.49, "work_function_eV": 4.0, "tensile_surface_stress_averaged_over_directions_N_per_m": 1.0, "outer_atoms_move_out_from_slab_middle_A": {"Mn": -0.19, "Fe": -0.14, "Ge": 0.14}, "moment_within_spheres_of_topmost_atoms_μB": {"Mn": 3.96, "Fe": 2.76}, "their_moment_within_spheres_in_the_crystal_μB": {"Mn": 3.59, "Fe": 2.61}}, "structure": {"origin_choice": 2, "cell": {"a": 3.089, "b": 4.027, "c": 6.647}, "sites": [["Mn", "2a", 0.25, 0.25, 0.1437], ["Fe", "2b", 0.25, 0.75, 0.5272], ["Ge", "2a", 0.25, 0.25, 0.7616]], "relaxed_in": "r²SCAN", "starting_structure": "a calculated one from the Alexandria database", "slab": {"atoms": 48, "thickness_A": 12.4, "surface_cell": {"a": 4.03, "b": 13.29, "gamma": 90.0}}}, "ground_state": {"method": "r²SCAN", "program": "dft", "energy_above_hull_meV_per_atom": 0, "magnetic_order": "antiferromagnetic"}, "notes_on_the_results": {"notes": ["The cut breaks 14.9 Mn–Ge (2.61 Å), 14.9 Mn–Mn (3.09 to 3.18 Å), 7.5 Fe–Fe (2.56 Å), 7.5 Fe–Ge (2.46 Å) and 7.5 Mn–Fe (2.68 Å) bonds per nm², for the two new faces together.", "Another cut of this face gives 1.5 J/m².", "The remaining notes are on the crystal's structure and ground state.", "Against the structure on which the magnetic orders were first compared, the lowest one's relaxation strains the crystal by up to 3.7% and shifts atoms by up to 0.06 Å."]}, "run_times": {"this_property": ["The learned potential PET-OMat, first guess at the structure, which DFT may not use (12 atoms): 7 s on 4 vCPUs (AMD EPYC).", "The learned potential PET-OMat, screening and relaxations of candidate slabs, 3 runs (at most 96 atoms): from 54 s (1 face) to 1.9 min (12 faces) on 16 vCPUs, summing to 4.0 min.", "r²SCAN relaxation in a fixed cell, 4 runs (spin-polarised, cell with vacuum, 5 steps): from 35 s (12 atoms, 108 k-points) to 94 s (48 atoms, 27 k-points) on 16 vCPUs, summing to 3.8 min.", "r²SCAN single point, 7 runs (spin-polarised): from 15 s (12 atoms, 1,260 k-points) to 1.7 min (48 atoms, 70 k-points, cell with vacuum) on 16 vCPUs, summing to 7.2 min.", "Together these used 4.0 vCPU-hours.", "These runs were for 4 cuts of its faces together."]}}